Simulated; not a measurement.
{"formula": "CoInTaSe3", "space_group": "P2_1/m", "property": "orbital make-up of the electronic states", "method": {"name": "r²SCAN, with Löwdin's projections of the states", "program": "our DFT code", "known_error": "In our tests on 61 crystals, our DFT code and VASP agreed within 0.05 eV on a centre and 1 point on a share nine times in ten, but another choice of orbitals often changes a share by 10 to 60% of itself, and typically moves a centre by 0.1 eV, or by 0.3 for an early metal's d and 0.7 for a metal's p."}, "notes": ["Our DFT code projects the states on free atoms' orbitals, made orthogonal by Löwdin's method, and our own script averages over energy, so counts and shares are approximate.", "A shell's centre is the mean energy of the middle 80% of its filled states, over all its element's atoms, and its marks are the means around their 10% and 90% points. Its count includes its share of the bonds, so a formally empty shell has one too.", "Energies are from the Fermi level, and states are counted down to −12 eV, or −17 for In 5s, In 5p, Ta 5d and Se 4p. A shell may have gaps between its marks, so its centre is a mean and needn't be a level. Weight in a distant band can pull a mark far out, and the centre too.", "Densities of states are of both spins, and are converged to about 5%, except beside narrow peaks and in dips. Those at the Fermi level are averaged over about 0.1 eV, so beside a steep edge they take in its tail.", "The rest of the states lies in shells that aren't named, such as most elements' outer s, or in no orbital, as between the atoms. Most metals' empty p shells aren't projected on, so their neighbours' counts and shares take in part of that weight.", "These states are calculated without spin–orbit coupling, which would split In 5p, Se 4p and Ta 5d.", "The remaining notes are on the crystal's structure and ground state.", "Without a U, r²SCAN can turn an insulating sulfide or selenide with moments into a metal, as r²SCAN did GaV₄S₈ in our tests, though most such metals had no gap in HSE06 either.", "r²SCAN can give a metal moments that are too large, or that the real one lacks, and can choose the wrong order.", "r²SCAN puts the magnetic metals Cr, Fe and Co too low in energy beside many of their compounds, so this crystal's energy above the hull may be too high."], "caution": "The crystal's structure or ground state is in some doubt; see the notes after the results.", "structure": {"cell": {"a": 8.251, "b": 3.582, "c": 9.915, "beta": 111.68}, "sites": [["Co", "2e", 0.0268, 0.25, 0.1094], ["In", "2e", 0.4679, 0.25, 0.7904], ["Ta", "2e", 0.9652, 0.25, 0.6833], ["Se", "2e", 0.1808, 0.25, 0.9413], ["Se", "2e", 0.2653, 0.25, 0.3346], ["Se", "2e", 0.833, 0.25, 0.3856]], "relaxed_in": "r²SCAN", "starting_structure": "a calculated one from the Alexandria database"}, "values": {"filled_shells": {"Co 3d": {"electrons_per_atom": 7.8, "centre_eV": -2.36, "lower_mark_eV": -4.6, "upper_mark_eV": -0.8}, "In 5s": {"electrons_per_atom": 1.8, "centre_eV": -4.19, "lower_mark_eV": -7.0, "upper_mark_eV": -1.7}, "In 5p": {"electrons_per_atom": 1.1, "centre_eV": null, "lower_mark_eV": null, "upper_mark_eV": -1.6}, "Ta 5d": {"electrons_per_atom": 3.9, "centre_eV": -3.59, "lower_mark_eV": null, "upper_mark_eV": -1.0}, "Se 4p": {"electrons_per_atom": 4.5, "centre_eV": -4.18, "lower_mark_eV": -6.3, "upper_mark_eV": -1.8}}, "states_at_the_fermi_level_per_eV_per_atom": 0.18, "mean_states_per_eV_per_atom_in_ranges_from_the_fermi_level": {"−1.5 to 0 eV": 0.46, "−0.3 to 0 eV": 0.23, "0 to 0.3 eV": 0.15, "0 to 1.5 eV": 0.54}, "shares_at_the_fermi_level_percent": {"Ta 5d": 38, "Co 3d": 33, "Se 4p": 17, "In 5p": 5, "In 5s": 2, "the rest": 6}, "states_at_the_fermi_level_per_eV_per_atom_of_its_element": {"Co 3d": 0.36, "In 5s": 0.022, "In 5p": 0.058, "Ta 5d": 0.42, "Se 4p": 0.061}}, "ground_state": {"method": "r²SCAN", "program": "our DFT code", "energy_above_hull_meV_per_atom": 113, "magnetic_order": "ferromagnetic", "kind_of_order_is_decided_in_this_method": false}, "notes_on_the_results": {"notes": ["Part of In 5p lies far down, among the s bands, which pull its lower mark down to −14.3 eV, and can pull its centre too, which comes out at −5.64 eV, so neither is given as a value.", "Part of Ta 5d lies far down, among the s bands, which pull its lower mark down to −9.0 eV, so that isn't given as a value.", "Within 1.5 eV of the Fermi level the density of states, per eV and atom and averaged over about 0.1 eV, is highest (1.01) at the lower end of that range. Within 1.5 eV of the Fermi level it is lowest (0.14) at +0.15 eV.", "The remaining notes are on the crystal's structure and ground state.", "The magnetic order is undecided, since the lowest states are too close to rank with confidence."]}, "run_times": {"this_property": ["Our DFT code, r²SCAN single point with density of states (12 atoms, 200 k-points, 1,134-point k-mesh for the density of states, spin-polarised): 4.9 min on 16 vCPUs (Intel Xeon)."]}}